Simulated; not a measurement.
{"formula": "Ti2CSe", "space_group": "R3m", "property": "relaxed structure and formation energy", "method": {"name": "r²SCAN", "program": "dft", "known_error": "On compounds other than oxides and halides in our tests, it missed measured formation enthalpies by 0.06 eV per atom and volumes by 1.6% on average. Its competing phases and elements may have used any of our builds. Put on one zero, their energies agreed within 0.13 meV per atom in nine of ten, but about one magnetic run in fifty ended in another state."}, "notes": ["A learned potential took the relaxation's first steps, and DFT finished it. No distortion of lower symmetry was looked for, except any that an order of spins or orbitals brings, so the crystal may be unstable against one.", "The hull is built from a list of measured and predicted phases of these elements, in the same method. Most of those were relaxed by a learned potential and then loosely by DFT, which in a few left the potential's cell as it was.", "In our tests the cohesive energies of 22 transition metals missed by 0.4 eV per atom on average, and a compound carries its elements' errors in proportion.", "The states at the Fermi level are averaged over about 0.1 eV.", "A label such as Ti1 counts that element's sites, in the structure's order.", "The formation energy is relative to ω-Ti (lower in r²SCAN than its usual form), graphite and trigonal Se."], "caution": "Some of these results are doubtful; see the notes after them.", "values": {"formation_energy_eV_per_atom": -1.174, "energy_above_hull_meV_per_atom": 46, "cohesive_energy_eV_per_atom": 6.05, "band_gap_eV": 0.0, "states_at_fermi_level_per_eV_per_atom": 0.17, "unenhanced_sommerfeld_coefficient_mJ_per_K2_per_mol_of_atoms": 0.41, "density_g_per_cm3": 5.78, "volume_Å3_per_atom": 13.41, "magnetic_order": "none", "dimensions_of_bonding": 3, "is_polar": true, "nearest_neighbours_Å": {"Ti–C": 2.14, "Ti–Se": 2.62}, "neighbours": {"Ti1": "3 C at 2.21 Å, 3 Se at 2.62 Å and 9 Ti (3 at 2.90 and 6 at 3.24 Å) [TiC₃Se₃ trigonal prism]", "Ti2": "3 C at 2.14 Å, 3 Se at 2.64 Å and 9 Ti (3 at 2.90 and 6 at 3.24 Å) [TiC₃Se₃ octahedron, angles 76 to 98°]", "C": "6 Ti (3 at 2.14 and 3 at 2.21 Å)", "Se": "6 Ti (3 at 2.62 and 3 at 2.64 Å)"}, "lowest_mixture_of_other_formulas": [{"formula": "Ti6C5", "space_group": "C2/m", "share_of_atoms": 0.55, "formation_energy_eV_per_atom": -0.984, "structure_is_from": "Alexandria"}, {"formula": "Ti3Se4", "space_group": "P6_3/m", "share_of_atoms": 0.35, "formation_energy_eV_per_atom": -1.366, "structure_is_from": "the Materials Project"}, {"formula": "TiSe", "space_group": "P-6m2", "share_of_atoms": 0.1, "formation_energy_eV_per_atom": -1.281, "structure_is_by_analogy": true}], "energy_above_that_mixture_meV_per_atom": -26}, "structure": {"cell": {"a": 3.242, "c": 17.683}, "sites": [["Ti", "3a", 0, 0, 0], ["Ti", "3a", 0, 0, 0.2084], ["C", "3a", 0, 0, 0.6005], ["Se", "3a", 0, 0, 0.7702]], "relaxed_in": "r²SCAN", "before_relaxation": {"source": "a calculated one from the Alexandria database", "space_group": "R3m", "cell": {"a": 3.246, "c": 17.781}, "sites": [["Ti", "3a", 0, 0, 0], ["Ti", "3a", 0, 0, 0.2086], ["C", "3a", 0, 0, 0.601], ["Se", "3a", 0, 0, 0.7702]]}}, "notes_on_the_results": {"notes": ["Through its 3 C and 3 Se, each Ti shares a face with 1 Ti, edges with 9 Ti, and corners with 9 Ti (Ti–C/Se–Ti 138 to 177°).", "The crystal lies 46 meV per atom above another structure of this formula, one built by analogy with a form of Ti₂CS, in space group P6_3/mmc. That structure has a formation energy of −1.220 eV per atom and 13.4 Å³ per atom, and is listed with 8 atoms in its primitive cell. On its own mesh of k-points, that structure's gap is zero in r²SCAN.", "No lower state came from starting with parallel spins.", "It has no gap, as the valence and conduction bands overlap, by at least 0.49 eV."]}, "run_times": {"relaxation_and_ground_state": ["The learned potential PET-MAD, first guess at the structure, which DFT may not use (4 atoms): 8 s on 4 vCPUs (Intel Xeon).", "r²SCAN single point, 4 runs (4 atoms): from 6 s (722 k-points, spin-polarised, light settings) to 9 s (722 k-points, light settings) on 4 vCPUs, summing to 31 s.", "r²SCAN relaxation (4 atoms, 864 k-points, 6 steps): 14 s on 4 vCPUs (Intel Xeon).", "r²SCAN relaxation (4 atoms, 4,000 k-points, 5 steps): 13 s on 16 vCPUs (AMD EPYC).", "r²SCAN single point with band energies, 3 runs (4 atoms, 864 k-points): from 7 s (bands at 19 k-points) to 12 s (bands at 396 k-points) on 4 vCPUs, summing to 29 s.", "r²SCAN single point with band energies (4 atoms, 864 k-points, bands at 1,514 k-points): 9 s on 16 vCPUs (AMD EPYC).", "Together these used 11 vCPU-minutes."]}}